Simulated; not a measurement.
{"formula": "YAl3N4", "space_group": "Cm", "property": "electronic permittivity and Born charges", "method": {"name": "HSE06 perturbation theory, with the ions held, on the structure from r²SCAN", "program": "dft", "known_error": "In our tests of HSE06 on 19 crystals without moments, the electronic permittivity was typically 2% from the measured one, and at worst 35% too low."}, "notes": ["The indices and the reflectance, at normal incidence, hold well below the gap and above the vibrations, and the polarisability is by Clausius and Mossotti's relation. A single permittivity is a mean over directions, and the single index and the reflectance follow from the mean electronic permittivity. The principal indices are listed lowest first, and the birefringence is their spread.", "Tensors have x along a and y in the plane of a and b, and a Born tensor is that of the atom at its site's listed position, with a row for each direction of the field. An element's sites are numbered in the structure's order.", "The structure's stability wasn't tested in HSE06.", "The remaining notes are on the crystal's structure and ground state.", "The gap in r²SCAN is typically 20 to 30% too narrow, by our tests."], "values": {"electronic_permittivity": 4.82, "refractive_index": 2.2, "principal_refractive_indices": [2.16, 2.199, 2.226], "birefringence": 0.066, "reflectance_below_the_gap": 0.14, "electronic_polarisability_Å3_per_formula_unit": 13.1, "electronic_permittivity_tensor": [[4.72, 0, 0.11], [0, 4.84, 0], [0.11, 0, 4.9]], "born_charges_e": [{"site": "Y", "mean": 3.09, "tensor": [[2.9, 0, 0.15], [0, 3.18, 0], [0.11, 0, 3.18]]}, {"site": "Al1", "mean": 2.62, "tensor": [[2.59, 0, 0.06], [0, 2.62, 0], [0.05, 0, 2.64]]}, {"site": "Al2", "mean": 2.73, "tensor": [[2.8, 0, 0.08], [0, 2.64, 0], [0, 0, 2.75]]}, {"site": "Al3", "mean": 2.66, "tensor": [[2.78, 0, 0.05], [0, 2.54, 0], [0.14, 0, 2.66]]}, {"site": "N1", "mean": -2.79, "tensor": [[-2.72, 0, -0.04], [0, -2.68, 0], [0.03, 0, -2.98]]}, {"site": "N2", "mean": -2.7, "tensor": [[-2.75, 0, -0.1], [0, -2.55, 0], [-0.19, 0, -2.78]]}, {"site": "N3", "mean": -2.87, "tensor": [[-2.76, 0, -0.07], [0, -3.07, 0], [0.02, 0, -2.77]]}, {"site": "N4", "mean": -2.74, "tensor": [[-2.85, 0, -0.13], [0, -2.67, 0], [-0.16, 0, -2.7]]}]}, "structure": {"cell": {"a": 11.845, "b": 3.27, "c": 5.734, "beta": 118.32}, "sites": [["Y", "2a", 0, 0, 0], ["Al", "2a", 0.236, 0, 0.8851], ["Al", "2a", 0.4981, 0, 0.4855], ["Al", "2a", 0.7509, 0, 0.4139], ["N", "2a", 0.0531, 0, 0.6809], ["N", "2a", 0.3038, 0, 0.2897], ["N", "2a", 0.5733, 0, 0.2668], ["N", "2a", 0.7878, 0, 0.784]], "relaxed_in": "r²SCAN", "starting_structure": "an ordered model of a disordered alloy, made by putting other elements into a structure from the Materials Project or the Crystallography Open Database and relaxing it with the learned potential PET-OMat"}, "ground_state": {"method": "r²SCAN", "program": "dft", "energy_above_hull_meV_per_atom": 276, "magnetic_order": "none"}, "run_times": {"this_property": ["HSE06 single point (8 atoms, 24 k-points): 5 s on 16 vCPUs (AMD EPYC).", "HSE06 DFPT permittivity and Born charges with their ground state (8 atoms, 24 k-points): 1.7 min on 16 vCPUs (AMD EPYC).", "HSE06 DFPT permittivity and Born charges with their ground state (8 atoms, 108 k-points, 160-point k-mesh for the field's response in a reduced basis, 48-point k-mesh for the exact exchange in that response): 10 min on 32 vCPUs (AMD EPYC).", "Together these used 6.1 vCPU-hours."]}}